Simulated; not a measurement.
{"formula": "YScZn17", "space_group": "R3m", "property": "optical response and colour of a metal", "method": {"name": "r²SCAN", "program": "dft", "known_error": "In our tests on 21 metals, its reflectance near 633 nm missed the measured one by 4 percentage points in the median, but by 19 to 28 in copper, TiN and AuAl₂, and in an earlier test by 38 in VN."}, "notes": ["The spectrum is that of independent particles, without local fields or spin–orbit coupling. The free electrons' damping isn't calculated, but taken as 0.1 eV. The transitions between bands are smeared by 0.1 eV, and their lifetimes, which would smooth peaks and dips, are left out.", "A reflectance is a flat surface's at normal incidence, and the colour is that of its mirror reflection in daylight. They and ε are means over polarisations. The film is free-standing and has that mean ε, and the sunlight is AM1.5G. The sphere is far smaller than the wavelength, and a value for a range is a mean over photon energy. The dip is the lowest clear local minimum from 390 to 750 nm, and its place is only rough.", "The lowest plasmon is taken as the first energy at which ε₁ rises through zero with an ε₂ under 2, or under 5 if that zero is sharp. The strongest peak of energy loss can lie far higher. Over 8 eV ε₁ often grazes zero, so the plasmon can be many eV wide, and another zero could have counted. Its energy hasn't been tested against measurement."], "structure": {"cell": {"a": 8.794, "c": 12.912}, "sites": [["Y", "3a", 0, 0, 0], ["Sc", "3a", 0, 0, 0.3323], ["Zn", "3a", 0, 0, 0.5623], ["Zn", "3a", 0, 0, 0.762], ["Zn", "9b", 0.1644, 0.8356, 0.1503], ["Zn", "9b", 0.1684, 0.8316, 0.4993], ["Zn", "9b", 0.1737, 0.8263, 0.8456], ["Zn", "18c", 0.036, 0.3667, 0.3316]], "relaxed_in": "r²SCAN", "starting_structure": "a calculated one from the Alexandria database"}, "values": {"unscreened_plasma_energy_of_free_electrons_eV": 4.32, "least_unscreened_plasma_energy_over_polarisations_eV": 4.26, "polarisation_of_plasmon_and_onset": "none, as they are those of the mean ε", "lowest_plasmon_eV": 12.6, "interband_onset_eV": null, "reflectance_percent": {"450 nm": 65, "550 nm": 58, "633 nm": 58, "650 nm": 58}, "permittivity_at_633_nm": {"ε1": 1.4, "ε2": 27}, "dip_in_reflectance": {"wavelength_nm": 600, "reflectance_percent": 57}, "interband_ε2": {"0.5 eV": 100, "0.75 eV": 70, "1 eV": 40, "1.25 eV": 28, "1.5 eV": 28, "2 eV": 27, "3 eV": 24, "5 eV": 5.1}, "colour_CIELAB": {"L*": 81, "a*": 0, "b*": -6, "C*": 6}, "sunlight_absorbed_by_an_opaque_piece_percent": 36, "daylight_through_a_10_nm_film_percent": 14, "width_of_hyperbolic_range_eV": 0.0, "absorption_of_a_small_sphere_in_water_um2_per_um3": {"400 to 700 nm": 8.8, "700 to 1350 nm": 4.5}, "mean_interband_ε2_from_800_to_2500_nm": 49}, "ground_state": {"method": "r²SCAN", "program": "dft", "energy_above_hull_meV_per_atom": 2, "magnetic_order": "none"}, "notes_on_the_results": {"notes": ["The free electrons' plasma energy is 4.32 eV (4.3 across c and 4.4 along c). The mean ε₁ first rises through zero at 1.43 eV, but with an ε₂ of 28 that is too damped to count as a plasmon. The lowest zero that is sharp, or has little loss, is the plasmon at 12.60 eV.", "The mean ε₂ of the transitions between bands is already over 1 at 0.3 eV, the lowest energy that is looked at, so no onset is given. A clear window, in which it stays under 1 just above the plasmon, is looked for only where the plasmon lies under 5 eV.", "At 633 nm, depending on the polarisation, it reflects 59% across c and 54% along c, a contrast of 6 points by the unrounded values.", "The absorption of a small sphere of it in water has no strong, clear peak between 0.5 and 5 eV, but rises to 57 μm² per μm³ by 5 eV. The sphere's plasmon needs ε₁ near −3.5 and a small ε₂.", "From 1.40 eV to 1.82 eV, ε₁ is negative for one polarisation and positive for another, and that is the widest of several such stretches. But to count as hyperbolic it has to be larger in size than ε₂ in both, and no such range is 0.05 eV wide. Within that stretch it comes nearest at 1.72 eV, where ε is 3.8 + 33i across c and −1.7 + 27i along c."]}, "run_times": {"this_property": ["r²SCAN single point with independent-particle optics (19 atoms, 200 k-points, 212 bands, k·p interpolation between the k-points): 4.0 min on 4 vCPUs (AMD EPYC)."]}}